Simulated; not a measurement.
{"formula": "Y2RhCu3", "space_group": "Fmmm", "property": "electric field gradients and quadrupole couplings", "method": {"name": "r²SCAN", "program": "dft", "known_error": "In our tests on 74 crystals, 83 quadrupole couplings of various elements lay typically 10% from the measured ones, and within 25% four times in five, though small ones can be far off."}, "notes": ["The gradients are for atoms at rest. Vzz is the tensor's principal value of largest size. A coupling is the size of eQVzz/h, for the isotope's tabulated quadrupole moment Q (Stone, IAEA, INDC(NDS)-0833, 2021). A site's number counts its element's sites in the structure's order."], "caution": "Some of these results are doubtful; see the notes after them.", "values": {"sites": {"Y1": {"Vzz_1e21_V_per_m2": 2.59, "asymmetry": 0.91}, "Y2": {"Vzz_1e21_V_per_m2": 3.82, "asymmetry": 0.6}, "Rh": {"Vzz_1e21_V_per_m2": 6.34, "asymmetry": 0.72}, "Cu1": {"Vzz_1e21_V_per_m2": 4.23, "asymmetry": 0.37, "Vzz_axis": "along a", "isotope": "63Cu", "quadrupole_coupling_size_MHz": 22.5, "highest_NQR_line_MHz": 11.5}, "Cu2": {"Vzz_1e21_V_per_m2": 4.98, "asymmetry": 0.56, "Vzz_axis": "along a", "isotope": "63Cu", "quadrupole_coupling_size_MHz": 26.5, "highest_NQR_line_MHz": 13.9}}}, "structure": {"cell": {"a": 7.258, "b": 8.487, "c": 14.377}, "sites": [["Y", "8f", 0.25, 0.25, 0.25], ["Y", "8g", 0.2449, 0, 0], ["Rh", "8i", 0, 0, 0.1621], ["Cu", "8i", 0, 0, 0.335], ["Cu", "16m", 0, 0.2427, 0.4178]], "relaxed_in": "r²SCAN", "starting_structure": "a calculated one from the Alexandria database"}, "ground_state": {"method": "r²SCAN", "program": "dft", "energy_above_hull_meV_per_atom": 68, "magnetic_order": "none"}, "notes_on_the_results": {"notes": ["By Löwdin's projections, Cu1's d orbitals hold 9.74 electrons, and dxy + dx²−y² − (dxz + dyz)/2 − dz² is −0.02, with z along the axis of Vzz; Cu2's d orbitals hold 9.74 electrons, and dxy + dx²−y² − (dxz + dyz)/2 − dz² is −0.02, with z along the axis of Vzz. These counts move charge from anions to cations, so they compare only between sites with like neighbours, and to about 0.03 electron. A positive imbalance makes Vzz more positive, but uneven p orbitals, which aren't counted, often outweigh it.", "At Y1, Y2 and Rh, a coarser mesh of k-points may change the gradient by up to a quarter, or by 0.04 × 10²¹ V/m² where it is small.", "Where the asymmetry is near 1, Vzz's sign and axis say little."]}, "run_times": {"this_property": ["r²SCAN single point with electric field gradients (12 atoms, 972 k-points): 18 s on 16 vCPUs (AMD EPYC).", "r²SCAN single point with electric field gradients (12 atoms, 384 k-points): 49 s on 4 vCPUs (Intel Xeon).", "r²SCAN single point (12 atoms, 384 k-points): 1.8 min on 4 vCPUs (Intel Xeon).", "Together these used 15 vCPU-minutes."]}}